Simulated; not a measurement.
{"formula": "Ba13Y6F43", "space_group": "R3", "property": "electric field gradients and quadrupole couplings", "method": {"name": "r²SCAN", "program": "dft", "known_error": "In our tests on 74 crystals, 83 quadrupole couplings of various elements lay typically 10% from the measured ones, and within 25% four times in five, though small ones can be far off."}, "notes": ["The gradients are for atoms at rest. Vzz is the tensor's principal value of largest size. A coupling is the size of eQVzz/h, for the isotope's tabulated quadrupole moment Q (Stone, IAEA, INDC(NDS)-0833, 2021). A site's number counts its element's sites in the structure's order."], "caution": "Some of these results are doubtful; see the notes after them.", "values": {"sites": {"Ba1": {"Vzz_1e21_V_per_m2": 10.0, "asymmetry": 0.0, "Vzz_axis": "along c", "isotope": "137Ba", "quadrupole_coupling_size_MHz": 57.1, "highest_NQR_line_MHz": 28.6}, "Ba2": {"Vzz_1e21_V_per_m2": 6.94, "asymmetry": 0.97, "isotope": "137Ba", "quadrupole_coupling_size_MHz": 39.6, "highest_NQR_line_MHz": 22.7}, "Ba3": {"Vzz_1e21_V_per_m2": 2.41, "asymmetry": 0.31, "Vzz_axis": "at 55° to its shortest bond (to F)", "isotope": "137Ba", "quadrupole_coupling_size_MHz": 13.7, "highest_NQR_line_MHz": 6.98}, "Ba4": {"Vzz_1e21_V_per_m2": -6.6, "asymmetry": 0.76, "Vzz_axis": "at 31° to its shortest bond (to F)", "isotope": "137Ba", "quadrupole_coupling_size_MHz": 37.7, "highest_NQR_line_MHz": 20.6}, "Ba5": {"Vzz_1e21_V_per_m2": 3.81, "asymmetry": 0.3, "Vzz_axis": "at 66° to its shortest bond (to F)", "isotope": "137Ba", "quadrupole_coupling_size_MHz": 21.7, "highest_NQR_line_MHz": 11.0}, "Y1": {"Vzz_1e21_V_per_m2": 4.64, "asymmetry": 0.16}, "Y2": {"Vzz_1e21_V_per_m2": 6.0, "asymmetry": 0.07}, "F1": {"Vzz_1e21_V_per_m2": -3.23, "asymmetry": 0.0}, "F2": {"Vzz_1e21_V_per_m2": 3.96, "asymmetry": 0.35}, "F3": {"Vzz_1e21_V_per_m2": 2.67, "asymmetry": 0.48}, "F4": {"Vzz_1e21_V_per_m2": 2.82, "asymmetry": 0.44}, "F5": {"Vzz_1e21_V_per_m2": 0.36, "asymmetry": 0.69}, "F6": {"Vzz_1e21_V_per_m2": 3.56, "asymmetry": 0.24}, "F7": {"Vzz_1e21_V_per_m2": 2.49, "asymmetry": 0.69}, "F8": {"Vzz_1e21_V_per_m2": 2.68, "asymmetry": 0.64}, "F9": {"Vzz_1e21_V_per_m2": 0.34, "asymmetry": 0.6}, "F10": {"Vzz_1e21_V_per_m2": 2.34, "asymmetry": 0.47}, "F11": {"Vzz_1e21_V_per_m2": -2.38, "asymmetry": 0.99}, "F12": {"Vzz_1e21_V_per_m2": 2.44, "asymmetry": 0.29}, "F13": {"Vzz_1e21_V_per_m2": 2.94, "asymmetry": 0.72}, "F14": {"Vzz_1e21_V_per_m2": 3.61, "asymmetry": 0.25}, "F15": {"Vzz_1e21_V_per_m2": 2.28, "asymmetry": 0.53}}}, "structure": {"cell": {"a": 18.339, "c": 10.446}, "sites": [["Ba", "3a", 0, 0, 0], ["Ba", "9b", 0.0334, 0.2669, 0.3689], ["Ba", "9b", 0.0707, 0.5649, 0.6825], ["Ba", "9b", 0.1003, 0.6988, 0.3369], ["Ba", "9b", 0.1715, 0.4013, 0.6856], ["Y", "9b", 0.0149, 0.1354, 0.6891], ["Y", "9b", 0.1447, 0.1285, 0.3455], ["F", "3a", 0, 0, 0.5942], ["F", "9b", 0.0113, 0.0968, 0.3075], ["F", "9b", 0.0173, 0.1426, 0.9168], ["F", "9b", 0.0288, 0.2653, 0.6192], ["F", "9b", 0.0391, 0.2834, 0.1141], ["F", "9b", 0.0722, 0.8932, 0.5204], ["F", "9b", 0.0793, 0.5722, 0.9378], ["F", "9b", 0.0819, 0.5558, 0.4289], ["F", "9b", 0.0895, 0.7066, 0.5894], ["F", "9b", 0.0931, 0.6959, 0.0836], ["F", "9b", 0.1035, 0.0912, 0.7698], ["F", "9b", 0.1355, 0.1182, 0.1224], ["F", "9b", 0.1733, 0.4128, 0.4312], ["F", "9b", 0.1791, 0.0774, 0.5228], ["F", "9b", 0.1899, 0.4137, 0.9411]], "relaxed_in": "r²SCAN", "starting_structure": "a guess, made by putting other elements into another crystal's structure, and relaxing or resizing it with learned potentials"}, "ground_state": {"method": "r²SCAN", "program": "dft", "energy_above_hull_meV_per_atom": 31, "magnetic_order": "none"}, "notes_on_the_results": {"notes": ["At Y1, Y2, F1, F2, F3, F4, F5, F6, F7, F8, F9, F10, F11, F12, F13, F14 and F15, a coarser mesh of k-points may change the gradient by up to a quarter, or by 0.04 × 10²¹ V/m² where it is small.", "Where the asymmetry is near 1, Vzz's sign and axis say little.", "The remaining notes are on the crystal's structure and ground state.", "The ground state's Fermi level lies about 0.2 eV above a gap of about 7.0 eV, with 1 electron between them for every 62 atoms. A functional without exact exchange, or a high symmetry, can spread out a carrier that the real crystal traps."]}, "run_times": {"this_property": ["r²SCAN single point with electric field gradients, 2 runs (62 atoms): 1.9 min (4×4×4 k-mesh) and 3.3 min (5×5×5 k-mesh) on 16 vCPUs (Intel Xeon)."]}}